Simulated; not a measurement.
{"formula": "AgGa14Al", "space_group": "P4/mmm", "property": "plasma frequency and Fermi velocity", "method": {"name": "r²SCAN", "program": "The DFT code and BoltzTraP2 26.3.1", "known_error": "In our tests on 28 metals, its plasma frequencies missed the measured ones by 13% in the median and were mostly too high, most of all in the magnets Fe and FeSn, at 1.7 and 2.6 times the measured."}, "notes": ["The sums over the Fermi surface are at 300 K, without spin–orbit coupling. The plasma frequency is Drude's, unscreened. All electrons are taken to have one mean free path λ, which isn't calculated. Correlations that make electrons heavier are left out."], "caution": "Some of these results are doubtful; see the notes after them.", "structure": {"cell": {"a": 5.8, "c": 8.364}, "sites": [["Ag", "1a", 0, 0, 0], ["Ga", "1b", 0, 0, 0.5], ["Ga", "1d", 0.5, 0.5, 0.5], ["Ga", "2e", 0, 0.5, 0.5], ["Ga", "2f", 0, 0.5, 0], ["Ga", "8r", 0.2514, 0.2514, 0.2462], ["Al", "1c", 0.5, 0.5, 0]], "relaxed_in": "r²SCAN", "starting_structure": "a calculated one from the Alexandria database"}, "values": {"plasma_frequency_eV": 8.99, "rms_fermi_velocity_1e5_m_per_s": 12.6, "resistivity_times_mean_free_path_1e-16_ohm_m2": 8.21, "lowest_plasma_frequency_eV": 8.98, "highest_plasma_frequency_eV": 9.0, "resistivity_times_mean_free_path_along_best_axis_1e-16_ohm_m2": 8.14, "resistivity_times_mean_free_path_along_worst_axis_1e-16_ohm_m2": 8.25}, "ground_state": {"method": "r²SCAN", "program": "dft", "energy_above_hull_meV_per_atom": 135, "magnetic_order": "none"}, "notes_on_the_results": {"notes": ["The plasma frequency is 9.00 eV in the ab plane and 8.98 along c, with a root mean square of 8.99. On their own k-mesh, these sums have 0.34 states per eV and atom at the Fermi level.", "The resistivity times λ is 8.25 × 10⁻¹⁶ Ω m² in the ab plane and 8.14 along c, with a harmonic mean of 8.21.", "A check of the slopes at some points suggests that the interpolation makes the plasma frequency about 3% too low."]}, "run_times": {"this_property": ["r²SCAN single point with band energies, 21 runs (16 atoms, 150 k-points): from 8 s (bands at 39 k-points) to 3.4 min (bands at 1,262 k-points) on 16 vCPUs, summing to 24 min.", "BoltzTraP2, band interpolation and Boltzmann transport, 5 runs (16 atoms, 12 bands): from 10 s (39 irreducible k-points) to 30 s (1,224 irreducible k-points) on 4 vCPUs (AMD EPYC), summing to 95 s.", "BoltzTraP2, band interpolation and Boltzmann transport, 2 runs (16 atoms, 12 bands): 74 s (3,300 irreducible k-points) and 7.0 min (8,832 irreducible k-points) on 32 vCPUs (AMD EPYC).", "Together these used 11 vCPU-hours."]}}